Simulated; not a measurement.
{"formula": "CoRu3", "space_group": "P6_3/mmc", "property": "altermagnetism and spin splitting", "method": {"name": "r²SCAN", "program": "dft", "known_error": "Its classing of a given order agreed with a second analysis for all 137 antiferromagnets in our tests, so it is as sure as the calculated order and structure."}, "notes": ["The remaining notes are on the crystal's structure and ground state.", "r²SCAN puts the magnetic metals Cr, Fe and Co too low in energy beside many of their compounds, so one that has been made can seem unstable, most of all where that element is among its competing phases.", "r²SCAN can give a metal moments that are too large, or that the real one lacks, and can choose the wrong order."], "values": {"is_altermagnet": false, "largest_spin_moment_within_a_sphere_μB": 1.34}, "structure": {"cell": {"a": 5.31, "c": 4.185}, "sites": [["Co", "2c", "1/3", "2/3", 0.25], ["Ru", "6h", 0.8295, 0.659, 0.25]], "relaxed_in": "r²SCAN", "starting_structure": "a calculated one from the Open Quantum Materials Database"}, "ground_state": {"method": "r²SCAN", "program": "dft", "energy_above_hull_meV_per_atom": 128, "magnetic_order": "antiferromagnetic"}, "notes_on_the_results": {"notes": ["In the calculated order, spins are opposed in 2/3 of the Co–Co pairs at 3.71 Å and in none at 4.18 Å. The real crystal's pattern can be another.", "It isn't an altermagnet, since a translation takes one spin's atoms to the other's, which makes the two spins' bands the same at every k-point. None of the orders that were searched is one."]}}